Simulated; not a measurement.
{"step": "SiOC(CH3)(CHC(CH3)(O))* → acac* + Si*", "abbreviations": {"acac": "acetylacetonate, C5H7O2"}, "face": "NiSi₂(111)", "about": "Part of a network of reactions for the thermal atomic layer deposition of NiSi2 on itself. The slab was cut from the crystal at rev-vdW-DF2's lattice (a = 5.437 Å), and is 10.9 Å thick, with its lowest 50% of atoms held and Si outermost. In rev-vdW-DF2 it had the lowest surface energy of 18 endings of 9 low-index faces that aren't polar, each in its smallest cell, at chemical potentials midway between those of the film's equilibria with its two neighbouring solids. In rev-vdW-DF2's tests of this slab with Cl, CO and an adatom, a finer k-mesh than the energies' moved an energy of adsorption by up to 0.02 eV (2.5%), a wider cell (where the site was the same) by 0.009 eV (1.1%), and more held layers by 0.01 eV (1.2%), where the percentages are of those energies' mean size.", "method": "Plane-wave PAW DFT in our DFT code. rev-vdW-DF2 made the structures and vibrations, from starts that learned potentials proposed, and r²SCAN+rVV10, optB88-vdW and RPBE are single points on those structures. optB88-vdW is close kin to rev-vdW-DF2, so their agreement shows little, and RPBE has no dispersion, so it binds large fragments too weakly. A star marks what is adsorbed. Each fragment is alone in its cell on a clean face, where a film that grows is crowded and rough. Energies are electronic, with no zero-point energy unless they say so. The slab is Ni36Si72, with its lowest 54 atoms held, in a cell of 1.15 nm² by 30 Å, with a dipole correction. Its k-mesh is 2×2 shifted for structures and 3×3 shifted for energies, which are extrapolated from a Gaussian smearing of 0.2 eV. Each energy had a search for lower electronic states. rev-vdW-DF2's also tested for a magnet, and the other methods have spin only where it found one. Wavenumbers are with the slab held still, so by the reduced mass the stretch of a bond to one of its atoms is too low, by up to about half where that atom is much the lighter. Reactants and products are each at their lowest found, and apart, from runs that aren't among those timed here. Atoms count as bonded within 1.22 times the sum of their covalent radii plus 0.1 Å, and hollows of different stacking aren't told apart.", "search": "The learned potential PET-MAD began 18 scans and 40 guesses with the bonds half made, and refined the lowest, which it also tried at 24 other places. Another learned potential climbed from 32 copies of the lowest tops. DFT tried 2 of the lowest paths, and a lower one may exist. Moves between sites and conformers are taken to be faster than the step. One calculator jumped between all these structures, which is the likely cause of any warning on its trajectory's energy.", "known_errors": ["Against 15 barriers of small molecules on Ru, Rh, Ir and NiAl, derived from measurements (three are those of functionals that match molecular beams, one of them RPBE), the mean absolute error was 0.41 eV (46% of the mean size) in rev-vdW-DF2, 0.50 (55%) in r²SCAN+rVV10, 0.35 (39%) in optB88-vdW and 0.16 (18%) in RPBE. On average rev-vdW-DF2 put the 7 from the gas 0.56 eV (77%) too low, the 5 splittings on the surface 0.29 eV (31%) too low and the 3 recombinations 0.28 eV (22%) too high. In rev-vdW-DF2, 29 differences between them of over 0.2 eV (0.87 on average) were 58% off, and 86% had the right sign. So rev-vdW-DF2 missed our pass mark (0.2 eV and 25%, with differences under 50% off and 85% right in sign). RPBE met it. Trends between faces are barely tested. No measured case had a halogen, a precursor or a large ligand, or was on Mo or a silicide.", "A random 162 steps were searched again on PET-MAD alone, about three times as hard and from another seed. In rev-vdW-DF2 its top was over 0.1 eV lower (about 14% of a typical barrier) in 24, and that much higher in 11. Only 10 of the lower ones were converged saddles that lead to the products, and those were at most 0.5 eV lower.", "As a test of the program alone, VASP made r²SCAN+rVV10 single points on the same structures for 1099 steps of smaller fragments without spin. Its barriers differed from our DFT code's by a mean 0.004 eV (0.6% of their mean size), and by at most 0.03."], "outcome": "The top is a saddle that was converged on DFT's forces, with a negative curvature along its mode. DFT relaxations from its two sides gave the structures before and after it. Those could stop at 0.05 eV/Å, so either may be a shelf and no true minimum.", "top_above_the_reactants_eV": {"rev-vdW-DF2": 1.02, "r²SCAN+rVV10": 1.14, "optB88-vdW": 1.03, "RPBE": 0.83, "range": "0.31 eV, 31% of their mean size (0.12 eV without RPBE)"}, "reaction_energy_eV": {"rev-vdW-DF2": 0.24, "r²SCAN+rVV10": 0.31, "optB88-vdW": 0.23, "RPBE": -0.09, "range": "0.40 eV, 184% of their mean size (0.08 eV without RPBE)", "signs": "differ, but only by RPBE's"}, "rates": {"about": "By transition-state theory, at kT/h over the highest in free energy of the top and the two sides, with no tunnelling, diffusion or count of equivalent paths. Where two fragments meet, a constant is per site, and is to be multiplied by both coverages. The adsorbate's atoms vibrate harmonically on a rigid slab, with imaginary modes and those under 50 cm⁻¹ raised to that, which understates the entropy of what is loosely bound.", "°C": [200, 300, 400], "forward": {"rev-vdW-DF2_zero_point_change_to_the_top_eV": -0.06, "rev-vdW-DF2_prefactor_over_the_top_at_300_°C_per_s": "6.0e+13", "log10_rate_constant_per_s": {"rev-vdW-DF2": [3.4, 5.3, 6.6], "r²SCAN+rVV10": [2.1, 4.2, 5.7], "optB88-vdW": [3.3, 5.2, 6.6], "RPBE": [5.4, 7.0, 8.0], "range": [3.3, 2.8, 2.3], "range_without_RPBE": [1.3, 1.1, 0.9]}}, "backward": {"rev-vdW-DF2_zero_point_change_to_the_top_eV": -0.02, "rev-vdW-DF2_prefactor_over_the_top_at_300_°C_per_s": "2.9e+12", "log10_rate_constant_per_s": {"rev-vdW-DF2": [4.3, 5.8, 6.8], "r²SCAN+rVV10": [3.8, 5.3, 6.4], "optB88-vdW": [4.1, 5.6, 6.6], "RPBE": [2.9, 4.6, 5.8], "range": [1.4, 1.2, 1.0], "range_without_RPBE": [0.5, 0.5, 0.4]}}}, "in_rev-vdW-DF2": {"apart": {"SiOC(CH3)(CHC(CH3)(O))*": "O to 1 Si; C to 1 Si; Si to 1 Ni and 2 Si", "acac*": "O to 1 Si (×2)", "Si*": "Si to 1 Ni and 3 Si"}, "along_the_path": {"before": {"eV_against_the_top_on_the_structures_mesh": -0.97, "parting_O14–Si15_Å": 1.67, "bonded": "O to 1 Si; C to 1 Si; Si to 1 Ni and 2 Si"}, "top": {"eV_against_the_top_on_the_structures_mesh": 0.0, "parting_O14–Si15_Å": 1.9, "bonded": "O to 1 Si (×2); Si to 1 Ni and 2 Si"}, "after": {"eV_against_the_top_on_the_structures_mesh": -0.19, "parting_O14–Si15_Å": 2.87, "bonded": "O to 1 Si (×2); Si to 1 Ni and 2 Si"}}, "at_the_top": {"bonds_to_the_slab_Å": {"O6–Si(s)": [1.74], "O14–Si(s)": [2.09], "Si15–Si(s)": [2.44, 2.52], "Si15–Ni(s)": [2.45]}, "own_bonds_Å": {"C1–C5": 1.49, "C5–O6": 1.32, "C5–C7": 1.4, "C7–C9": 1.39, "C9–C10": 1.49, "C9–O14": 1.35, "O14–Si15": 1.9}, "bader_charge_e": -0.72, "bader_charges_e": {"C1": 0.01, "C5": 0.64, "O6": -1.35, "C7": -0.0, "C9": 0.55, "C10": 0.02, "O14": -1.36, "Si15": 0.56}, "work_function_eV": {"clean": 4.74, "with_it": 3.81}, "d_band_centre_of_the_bonded_atoms_when_clean_eV": -2.67, "moment_of_the_cell_μB": 0.37, "largest_move_of_a_slab_atom_Å": 0.13, "wavenumbers_cm-1": "92i 53 66 91 112 134 149 167 184 202 218 247 262 331 351 451 472 481 578 610 818 871 916 981 985 998 1009 1135 1226 1289 1328 1344 1350 1400 1405 1418 1441 1520 2860 2896 2934 2957 3044 3044 3090", "structure_Å": "C1 0.00 0.00 3.11; H2 -0.67 -0.03 3.98; H3 -0.48 -0.55 2.28; H4 0.93 -0.54 3.33; C5 0.30 1.39 2.68; O6 1.19 1.54 1.71; C7 -0.30 2.50 3.29; H8 -0.92 2.27 4.16; C9 -0.23 3.85 2.97; C10 -0.88 4.93 3.76; H11 -1.65 5.42 3.15; H12 -1.33 4.55 4.69; H13 -0.14 5.71 4.01; O14 0.36 4.27 1.83; Si15 1.79 5.50 1.56; Si(s) 1.32 0.99 0.07; Si(s) -0.57 4.21 -0.04; Ni(s) 1.33 5.33 -0.84; Si(s) 3.25 4.23 0.08; Si(s) 1.30 7.52 0.11"}}, "run_times": ["a search for a fragment's poses with the learned potential PET-MAD (123 atoms): 1,151 s on 16 vCPUs (Intel Xeon).", "a search for a step's saddles with the learned potential PET-MAD (123 atoms): 1,667 s on 16 vCPUs (Intel Xeon).", "rev-vdW-DF2 search for a saddle and its ends in our DFT code, with the learned potential PET-MAD choosing the steps (123 atoms): 1,162 s on 16 vCPUs (AMD EPYC).", "rev-vdW-DF2 relaxation of a slab in our DFT code (108 atoms): 33 s on 16 vCPUs (AMD EPYC).", "rev-vdW-DF2 single point on a slab in our DFT code, with a search for lower electronic states, 3 runs (108 to 123 atoms): 26 to 1,603 s each on 16 vCPUs (AMD EPYC, Intel Xeon).", "r²SCAN+rVV10 single point on a slab in our DFT code, with a search for lower electronic states (108 atoms): 154 s on 16 vCPUs (AMD EPYC).", "optB88-vdW single point on a slab in our DFT code, with a search for lower electronic states (108 atoms): 47 s on 16 vCPUs (AMD EPYC).", "RPBE single point on a slab in our DFT code, with a search for lower electronic states (108 atoms): 34 s on 16 vCPUs (AMD EPYC).", "searches for saddles and their ends with a learned potential, and not DFT (123 atoms): 11 s on one shared H100.", "r²SCAN+rVV10 single point on a slab in our DFT code, with a search for lower electronic states (123 atoms): 249 s on 32 vCPUs (AMD EPYC).", "optB88-vdW single point on a slab in our DFT code, with a search for lower electronic states (123 atoms): 538 s on 32 vCPUs (Intel Xeon).", "RPBE single point on a slab in our DFT code, with a search for lower electronic states (123 atoms): 385 s on 32 vCPUs (AMD EPYC).", "rev-vdW-DF2 force constants of an adsorbate by finite differences in our DFT code, 3 runs (123 atoms): 668 to 1,718 s each on 16 vCPUs (Intel Xeon)."]}